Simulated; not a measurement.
{"formula": "CPO2NF2", "space_group": "I-4", "property": "orbital make-up of the electronic states", "method": {"name": "r²SCAN+rVV10, with Löwdin's projections of the states", "program": "our DFT code", "known_error": "In our tests on 61 crystals, our DFT code and VASP agreed within 0.05 eV on a centre and 1 point on a share nine times in ten, but another choice of orbitals often changes a share by 10 to 60% of itself, and typically moves a centre by 0.1 eV, or by 0.3 for an early metal's d and 0.7 for a metal's p."}, "notes": ["Our DFT code projects the states on free atoms' orbitals, made orthogonal by Löwdin's method, and our own script averages over energy, so counts and shares are approximate.", "A shell's centre is the mean energy of the middle 80% of its filled states, over all its element's atoms, and its marks are the means around their 10% and 90% points. Its count includes its share of the bonds, so a formally empty shell has one too.", "Energies are from the valence-band top, and states are counted down to −12 eV. A shell may have gaps between its marks, so its centre is a mean and needn't be a level. Weight in a distant band can pull a mark far out, and the centre too.", "The shares of the highest filled and the lowest empty state are means over any states that are degenerate with them. Those within 0.3 eV can differ, since a flatter band nearby can outweigh that state.", "The rest of the states lies in shells that aren't named, such as most elements' outer s, or in no orbital, as between the atoms.", "The remaining notes are on the crystal's structure and ground state.", "In a crystal of molecules, the gap in r²SCAN+rVV10 was typically 35 to 45% narrower than by G₀W₀ in our tests."], "caution": "Some of these results are doubtful; see the notes after them.", "structure": {"cell": {"a": 12.607, "c": 4.859}, "sites": [["C", "8g", 0.1026, 0.1394, 0.2441], ["P", "8g", 0.1643, 0.3359, 0.2692], ["O", "8g", 0.0483, 0.8896, 0.7557], ["O", "8g", 0.1752, 0.777, 0.2876], ["N", "8g", 0.086, 0.2346, 0.2384], ["F", "8g", 0.0817, 0.6074, 0.4111], ["F", "8g", 0.1181, 0.6396, 0.9455]], "relaxed_in": "r²SCAN+rVV10", "starting_structure": "a measured one from the Crystallography Open Database"}, "values": {"filled_shells": {"C 2p": {"electrons_per_atom": 1.7, "centre_eV": -4.78, "lower_mark_eV": -6.6, "upper_mark_eV": -3.8}, "P 3p": {"electrons_per_atom": 1.2, "centre_eV": -5.89, "lower_mark_eV": -10.0, "upper_mark_eV": -1.1}, "O 2p": {"electrons_per_atom": 4.7, "centre_eV": -2.53, "lower_mark_eV": -5.8, "upper_mark_eV": -0.3}, "N 2p": {"electrons_per_atom": 4.1, "centre_eV": -3.54, "lower_mark_eV": -10.4, "upper_mark_eV": -0.3}, "F 2p": {"electrons_per_atom": 5.5, "centre_eV": -4.93, "lower_mark_eV": -7.5, "upper_mark_eV": -3.1}}, "shares_within_0.3_eV_of_the_valence_band_top_percent": {"O 2p": 67, "N 2p": 26, "F 2p": 3, "P 3p": 1, "C 2p": 1, "the rest": 2}, "shares_within_0.3_eV_of_the_conduction_band_bottom_percent": {"C 2p": 46, "O 2p": 24, "N 2p": 8, "P 3p": 3, "F 2p": 1, "the rest": 17}, "shares_of_the_highest_filled_state_percent": {"O 2p": 68, "N 2p": 25, "F 2p": 2, "P 3p": 1, "C 2p": 1, "the rest": 2}, "shares_of_the_lowest_empty_state_percent": {"C 2p": 43, "O 2p": 22, "N 2p": 8, "P 3p": 2, "F 2p": 1, "the rest": 23}}, "ground_state": {"method": "r²SCAN+rVV10", "program": "our DFT code", "energy_above_hull_meV_per_atom": 102, "magnetic_order": "none"}, "notes_on_the_results": {"notes": ["What a shell has below the lowest energy that is counted, as in the 2s bands of N, O and F, is left out, so its count can be short. That limit may run through a band here, so the marks and centres of P 3p and N 2p may depend on it.", "The remaining notes are on the crystal's structure and ground state.", "Its volume ends 8% smaller than in the measured structure from which it began. The calculation leaves out thermal and zero-point expansion."]}, "run_times": {"this_property": ["Our DFT code, r²SCAN+rVV10 single point with density of states (28 atoms, 6×6×6 k-mesh, 12×12×12 k-mesh for the density of states): 1.8 min on 16 vCPUs (AMD EPYC)."]}}